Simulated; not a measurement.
{"material": "Cmcm Fe₃Al₂Si₄(010) on P-3m1 Sb₂Te(0001)", "family": "joints between two conductors", "design": {"substrate": "Sb2Te", "film": "Fe3Al2Si4", "fit": 1}, "method": "One abrupt interface between two stoichiometric slabs in vacuum, at 0 K, with the film strained to the substrate. Indices are on the axes of each space group's standard setting. Each crystal was relaxed beforehand in r²SCAN+rVV10 in VASP. The learned potential PET-MAD ranked its faces and endings, and with D3 chose the arrangement, and but for magnetic metals and some other magnets set the film's thinning and inner displacements and each slab's far face, which DFT holds as they are. r²SCAN+rVV10 in our DFT code (PAW, 480 eV, dipole correction) relaxed up to 6 Å on each side of the interface, and the same atoms of each slab alone, for up to three pairs of endings. The values are those of the pair with the highest work of separation less the cost of its two cuts, which is the potential's less what the bare slabs gain in DFT.", "check_against_measurements": {"summary": "The works were compared with published values for 30 pairs. The 6 pairs of solid elements, whose values rest on estimated surface energies, were 0.27 J/m² off (root mean square), but the 24 of a metal on a carbide, nitride or boride, mostly measured as liquid drops and then raised by 28% (the median by which the solid metals' calculated surface energies exceed their liquids' measured surface tensions), were 1.3 J/m² too high on average, and their differences hardly beat predicting none (1.15 against 1.26 J/m²). The work functions of 41 faces, nearly all of elements, were 0.31 eV off, and 0.11 eV too low on average. Works between other compounds, and the distance, are unchecked. About a fifth of the library was added after this comparison: most of its magnets, ordered alloys and semimetals, every crystal of over 24 atoms, and those with Pr, Nd or a noble gas.", "properties": {"work of separation": {"bar": "missed, with an error in a change of 1.18 J/m², against a bar of 0.45 and 1.44 for predicting no change", "least_change_taken_as_resolved": "1.45 J/m²"}, "contact potential": {"bar": "missed, with an error in a change of 0.41 eV, against a bar of 0.30 and 0.82 for predicting no change", "least_change_taken_as_resolved": "0.45 eV"}}}, "warnings": ["Nothing tests how far the two crystals would react in time, or whether this interface could be grown. Other faces, endings or oxygen contents can give very different values."], "caution": "Some of these results are doubtful; see the notes after them.", "substrate": {"formula": "Sb2Te", "space_group": "P-3m1", "lattice_lengths_A": [4.316, 4.316, 17.768], "face": "(0001)", "cells_in_the_ending": 1, "outer_planes_before_relaxing": "Sb, Sb at 1.5 Å", "on_the_relaxed_bare_face": "each element's outermost atom lies at a depth of 0.0 Å for Sb and 7.9 Å for Te", "bare_work_function_eV": 4.34}, "film": {"formula": "Fe3Al2Si4", "space_group": "Cmcm", "lattice_lengths_A": [3.621, 12.104, 9.961], "face": "(010)", "cells_in_the_ending": 1, "outer_planes_before_relaxing": "Al₂, Fe₃ at 1.1 Å, Si₂ at 1.5 Å, Si₂ at 2.3 Å", "on_the_relaxed_bare_face": "each element's outermost atom lies at a depth of 0.0 Å for Al, 1.0 Å for Fe and 1.3 Å for Si", "note": "The lattice lengths are the unstrained crystal's, and the bare levels the strained film's.", "bare_work_function_eV": 3.98}, "fit": "4 cells of Fe₃Al₂Si₄(010) on 9 of Sb₂Te(0001), with [100] along [1-100], in 145.2 Å² and 225 atoms; the film is strained by +3.2% and −2.5% in the plane and −0.7% along its normal", "values": {"work_of_separation_J_per_m2": 1.54, "shortest_distance_across_A": 2.43, "contact_potential_eV": -0.37}, "standard_errors": {"work_of_separation_J_per_m2": 0.02, "contact_potential_eV": 0.08, "shortest_distance_across_A": 0.01}, "definitions": {"work_of_separation_J_per_m2": "The energy to part the interface into two relaxed slabs, with the film still strained.", "shortest_distance_across_A": "The shortest distance between an atom of the substrate and one of the film.", "contact_potential_eV": "The film's work function less the substrate's, on the bare faces that join.", "standard_errors": "Rough allowances for tied endings, a field in a slab, charge in r²SCAN's bands or a semimetal's gap on the k-mesh. They aren't statistical, and leave out the method's own error."}, "search": ["the learned potential PET-MAD, with D3's dispersion, relaxed 48 placings of 6 pairs of endings, and has a work of separation of 1.59 J/m² for this one", "Sb₂Te ends, before relaxing and in one cell of its face, in Sb, Sb at 1.5 Å", "Fe₃Al₂Si₄ ends, before relaxing and in one cell of its face, in Al₂, Fe₃ at 1.1 Å, Si₂ at 1.5 Å, Si₂ at 2.3 Å"], "other_endings": ["in the same DFT with Sb₂Te ending in Te, Sb at 1.7 Å, which ranks 0.04 J/m² behind: contact potential −0.42 eV and work of separation 1.49 J/m², with a bare work function of 4.40 eV for Sb₂Te and Fe–Te nearest across (its joined cell's furthest atom, of Te, moved 2.40 Å; less sure, for a rearranged joined cell and the start of a reaction or of mixing)", "in the same DFT with Fe₃Al₂Si₄ ending in Al₂Si, Fe₃ at 1.2 Å, Si₂ at 1.6 Å, Si₂ at 2.5 Å, which ranks 0.53 J/m² behind: contact potential −0.28 eV and work of separation 0.89 J/m², with a bare work function of 4.06 eV for Fe₃Al₂Si₄ and Si–Sb nearest across (its joined cell's furthest atom, of Sb, moved 1.19 Å)", "another pair of endings ties with the first, in this ranking or in the potential's alone, so its values could have come first"], "bonding": "shortest distance across 2.43 Å (Fe–Sb, the film's atom first); contacts within 1.17 times their covalent radii and 0.7 Å of both atoms' shortest: Fe–Sb 7.6 per nm² at 2.43–2.89 Å, Al–Sb 8.3 per nm² at 2.70–2.87 Å", "structure": {"cell_A": [[0.0, 7.475, 0.0], [-19.421, -3.738, 0.0], [0.0, 0.0, 43.2]], "symbols": "Te Sb Te Sb Te Sb Sb Sb Sb Te Sb Te Sb Te Sb Sb Sb Sb Te Sb Te Sb Te Sb Sb Sb Sb Te Sb Te Sb Te Sb Sb Sb Sb Te Sb Te Sb Te Sb Sb Sb Sb Te Sb Te Sb Te Sb Sb Sb Sb Te Sb Te Sb Te Sb Sb Sb Sb Te Sb Te Sb Te Sb Sb Sb Sb Te Sb Te Sb Te Sb Sb Sb Sb Si Si Al Al Fe Fe Fe Si Si Si Si Si Si Fe Fe Fe Al Al Si Si Al Al Fe Fe Fe Si Si Si Si Si Si Fe Fe Fe Al Al Si Si Al Al Fe Fe Fe Si Si Si Si Si Si Fe Fe Fe Al Al Si Si Al Al Fe Fe Fe Si Si Si Si Si Si Fe Fe Fe Al Al Si Si Al Al Fe Fe Fe Si Si Si Si Si Si Fe Fe Fe Al Al Si Si Al Al Fe Fe Fe Si Si Si Si Si Si Fe Fe Fe Al Al Si Si Al Al Fe Fe Fe Si Si Si Si Si Si Fe Fe Fe Al Al Si Si Al Al Fe Fe Fe Si Si Si Si Si Si Fe Fe Fe Al Al", "substrate_atoms": 81, "positions_from_the_learned_potential_A": [[-17.26, 2.49, 7.15], [-15.1, 1.25, 8.82], [-17.26, 0.0, 10.79], [-17.26, 2.49, 12.71], [-15.11, 1.25, 14.4], [-17.26, -0.0, 16.95], [-17.34, 2.47, 18.45], [-16.35, 0.76, 21.29], [-16.74, -1.09, 23.36], [-12.95, 2.49, 7.15], [-10.78, 1.25, 8.82], [-12.95, 0.0, 10.79], [-12.95, 2.49, 12.71], [-10.79, 1.25, 14.4], [-12.95, -0.0, 16.95], [-12.95, 2.51, 18.5], [-10.14, 0.75, 21.84], [-12.85, 0.76, 22.54], [-15.1, -1.24, 7.15], [-12.94, -2.49, 8.82], [-15.1, 3.74, 10.79], [-15.11, -1.25, 12.71], [-12.95, -2.49, 14.4], [-15.11, 3.74, 16.95], [-15.09, -1.26, 18.49], [-13.59, 4.44, 21.84], [-16.6, 2.63, 23.38], [-8.63, 2.49, 7.15], [-6.47, 1.25, 8.82], [-8.63, 0.0, 10.79], [-8.63, 2.49, 12.71], [-6.47, 1.25, 14.4], [-8.63, -0.0, 16.95], [-8.64, 2.49, 18.49], [-6.86, 0.78, 21.25], [-7.12, -1.11, 23.38], [-10.79, -1.24, 7.15], [-8.63, 4.99, 8.82], [-10.79, 3.74, 10.79], [-10.79, -1.25, 12.71], [-8.63, 4.98, 14.4], [-10.79, 3.74, 16.95], [-10.79, -1.23, 18.5], [-7.38, 4.5, 21.29], [-10.87, 4.5, 22.54], [-4.32, 2.49, 7.15], [-2.15, 1.25, 8.82], [-4.32, 0.0, 10.79], [-4.32, 2.49, 12.71], [-2.16, 1.25, 14.4], [-4.32, -0.0, 16.95], [-4.32, 2.5, 18.44], [-2.15, 1.33, 20.44], [-4.16, -0.01, 21.9], [-6.47, -1.24, 7.15], [-4.31, 4.99, 8.82], [-6.47, 3.74, 10.79], [-6.47, 6.23, 12.71], [-4.32, 4.98, 14.4], [-6.47, 3.74, 16.95], [-6.4, 6.21, 18.45], [-4.52, 4.9, 20.63], [-6.97, 2.64, 23.36], [-19.42, -1.24, 7.15], [-17.26, -2.49, 8.82], [-19.42, -3.74, 10.79], [0.0, 2.49, 12.71], [-17.26, -2.49, 14.4], [0.0, 0.0, 16.95], [-19.41, -1.23, 18.44], [-16.85, -2.96, 21.25], [-0.14, -0.0, 21.9], [-2.16, 6.23, 7.15], [-19.42, 1.25, 8.82], [-2.16, 3.74, 10.79], [-2.16, 6.23, 12.71], [0.0, 4.98, 14.4], [-2.16, 3.74, 16.95], [-2.16, 6.32, 18.54], [-19.2, 1.18, 20.63], [-2.15, 4.04, 22.55], [-7.0, 4.5, 36.05], [-2.14, 4.5, 34.92], [-8.43, 2.64, 34.93], [-5.56, 2.64, 34.94], [-7.0, 4.51, 33.76], [-3.33, 2.63, 33.73], [-0.95, 2.64, 33.72], [-4.68, 4.51, 33.43], [-9.32, 4.5, 33.43], [-2.15, 0.77, 32.61], [-7.0, 2.64, 32.48], [-4.47, 2.64, 31.73], [-19.24, -1.11, 31.72], [-5.8, 4.51, 31.36], [-8.2, 4.5, 31.36], [-2.15, 2.64, 31.32], [-0.77, 4.49, 30.3], [-3.52, 4.52, 30.3], [-7.0, 2.64, 30.12], [-2.14, 2.63, 29.04], [-8.35, 0.77, 28.86], [-5.65, 0.77, 28.87], [-7.0, 2.65, 27.83], [-3.34, 0.77, 27.85], [-0.95, 0.77, 27.85], [-4.65, 2.65, 27.49], [-9.35, 2.65, 27.48], [-2.15, 2.69, 26.68], [-7.0, 4.51, 26.3], [-4.46, 4.51, 25.71], [-19.25, 0.77, 25.71], [-5.76, 2.63, 25.5], [-8.2, 2.61, 25.51], [-2.15, 0.78, 25.48], [-0.74, 2.52, 24.35], [-3.55, 2.52, 24.35], [-16.71, 0.77, 36.05], [-11.85, 0.77, 34.92], [-18.14, -1.1, 34.93], [-15.27, -1.1, 34.94], [-16.71, 0.77, 33.76], [-13.04, -1.1, 33.73], [-10.67, -1.1, 33.72], [-14.39, 0.77, 33.43], [-19.03, 0.77, 33.43], [-11.86, 4.5, 32.61], [-16.71, -1.1, 32.48], [-14.18, -1.09, 31.73], [-9.53, -1.11, 31.72], [-15.51, 0.77, 31.36], [-17.91, 0.77, 31.36], [-11.86, -1.1, 31.32], [-10.48, 0.75, 30.3], [-13.23, 0.79, 30.3], [-16.71, -1.1, 30.12], [-11.85, -1.1, 29.0], [-18.07, -2.97, 28.87], [-15.36, 4.51, 28.86], [-16.72, -1.09, 27.83], [-13.03, 4.51, 27.81], [-10.67, 4.5, 27.78], [-14.36, -1.09, 27.48], [-19.06, -1.09, 27.49], [-11.86, -1.09, 26.57], [-16.71, 0.76, 26.3], [-14.19, 0.76, 25.71], [-9.54, 0.77, 25.84], [-15.51, -1.13, 25.51], [-17.95, -1.11, 25.49], [-11.8, 4.51, 25.25], [-10.29, -0.88, 24.16], [-13.47, -1.34, 24.13], [-7.0, 0.77, 36.05], [-2.14, 0.77, 34.92], [-8.43, -1.1, 34.93], [-5.56, 6.37, 34.94], [-7.0, 0.77, 33.76], [-3.33, 6.37, 33.73], [-0.95, 6.38, 33.72], [-4.68, 0.77, 33.43], [-9.32, 0.77, 33.43], [-2.15, 4.5, 32.61], [-7.0, -1.1, 32.48], [-4.47, 6.38, 31.73], [-19.24, 2.63, 31.72], [-5.8, 0.77, 31.36], [-8.2, 0.77, 31.36], [-2.15, 6.37, 31.32], [-0.77, 0.75, 30.3], [-3.52, 0.79, 30.3], [-7.0, -1.1, 30.12], [-2.14, 6.38, 29.06], [-8.35, 4.51, 28.86], [-5.65, 4.51, 28.87], [-7.01, -1.11, 27.84], [-3.34, 4.52, 27.8], [-0.96, 4.51, 27.8], [-4.67, 6.37, 27.5], [-9.36, -1.11, 27.49], [-2.15, 6.37, 26.72], [-6.98, 0.77, 26.35], [-4.47, 0.75, 25.82], [-19.24, -2.99, 25.81], [-5.79, -1.1, 25.5], [-8.23, -1.08, 25.53], [-2.15, 4.58, 25.31], [-0.75, 6.47, 24.33], [-3.54, 6.47, 24.34], [-16.71, -2.97, 36.05], [-11.85, 4.5, 34.92], [-18.14, 2.64, 34.93], [-15.27, 2.64, 34.94], [-16.71, -2.97, 33.76], [-13.04, 2.63, 33.73], [-10.67, 2.64, 33.72], [-14.39, 4.51, 33.43], [-19.03, -2.97, 33.43], [-11.86, 0.77, 32.61], [-16.71, 2.64, 32.48], [-14.18, 2.64, 31.73], [-9.53, 2.63, 31.72], [-15.51, -2.97, 31.36], [-17.91, -2.97, 31.36], [-11.86, 2.64, 31.32], [-10.48, 4.49, 30.3], [-13.23, 4.52, 30.3], [-16.71, 2.64, 30.12], [-11.85, 2.64, 29.0], [-18.06, 0.77, 28.87], [-15.36, 0.77, 28.87], [-16.71, 2.63, 27.84], [-13.04, 0.77, 27.78], [-10.68, 0.77, 27.81], [-14.35, 2.62, 27.49], [-19.04, 2.62, 27.49], [-11.85, 2.64, 26.58], [-16.73, -2.97, 26.35], [-14.17, 4.51, 25.84], [-9.52, 4.5, 25.7], [-15.49, 2.66, 25.53], [-17.92, 2.63, 25.5], [-11.91, 0.79, 25.25], [-10.24, 2.42, 24.14], [-13.43, 2.84, 24.17]], "relaxed_positions_A": [[-17.26, 2.49, 7.15], [-15.1, 1.25, 8.82], [-17.26, 0.0, 10.79], [-17.26, 2.49, 12.71], [-15.11, 1.25, 14.4], [-17.26, 0.0, 16.95], [-17.35, 2.47, 18.47], [-16.32, 0.91, 21.5], [-16.79, -0.93, 23.53], [-12.95, 2.49, 7.15], [-10.78, 1.25, 8.82], [-12.95, 0.0, 10.79], [-12.95, 2.49, 12.71], [-10.79, 1.25, 14.4], [-12.95, 0.0, 16.95], [-12.94, 2.51, 18.51], [-10.13, 0.98, 21.99], [-12.79, 0.96, 22.73], [-15.1, -1.24, 7.15], [-12.94, -2.49, 8.82], [-15.1, 3.74, 10.79], [-15.11, -1.25, 12.71], [-12.95, -2.49, 14.4], [-15.11, 3.74, 16.95], [-15.09, -1.25, 18.49], [-13.6, 4.72, 21.98], [-16.61, 2.8, 23.53], [-8.63, 2.49, 7.15], [-6.47, 1.25, 8.82], [-8.63, 0.0, 10.79], [-8.63, 2.49, 12.71], [-6.47, 1.25, 14.4], [-8.63, 0.0, 16.95], [-8.64, 2.49, 18.49], [-6.78, 0.95, 21.42], [-7.12, -0.93, 23.53], [-10.79, -1.24, 7.15], [-8.63, 4.99, 8.82], [-10.79, 3.74, 10.79], [-10.79, -1.25, 12.71], [-8.63, 4.98, 14.4], [-10.79, 3.74, 16.95], [-10.79, -1.23, 18.51], [-7.41, 4.65, 21.5], [-10.94, 4.7, 22.73], [-4.32, 2.49, 7.15], [-2.15, 1.25, 8.82], [-4.32, 0.0, 10.79], [-4.32, 2.49, 12.71], [-2.16, 1.25, 14.4], [-4.32, 0.0, 16.95], [-4.32, 2.49, 18.45], [-2.16, 1.51, 20.52], [-4.11, 0.03, 21.94], [-6.47, -1.24, 7.15], [-4.31, 4.99, 8.82], [-6.47, 3.74, 10.79], [-6.47, 6.23, 12.71], [-4.32, 4.98, 14.4], [-6.47, 3.74, 16.95], [-6.39, 6.21, 18.47], [-4.56, 4.94, 20.74], [-6.94, 2.8, 23.53], [-19.42, -1.24, 7.15], [-17.26, -2.49, 8.82], [-19.42, -3.74, 10.79], [0.0, 2.49, 12.71], [-17.26, -2.49, 14.4], [0.0, 0.0, 16.95], [-19.42, -1.25, 18.44], [-16.95, -2.79, 21.42], [-0.2, 0.03, 21.94], [-2.16, 6.23, 7.15], [-19.42, 1.25, 8.82], [-2.16, 3.74, 10.79], [-2.16, 6.23, 12.71], [0.0, 4.98, 14.4], [-2.16, 3.74, 16.95], [-2.16, 6.32, 18.55], [-19.17, 1.19, 20.74], [-2.16, 4.31, 22.76], [-7.01, 4.69, 36.28], [-2.15, 4.69, 35.14], [-8.44, 2.82, 35.15], [-5.57, 2.82, 35.17], [-7.01, 4.69, 33.98], [-3.34, 2.82, 33.95], [-0.96, 2.82, 33.94], [-4.69, 4.69, 33.66], [-9.33, 4.69, 33.65], [-2.16, 0.95, 32.83], [-7.01, 2.82, 32.71], [-4.48, 2.83, 31.95], [-19.25, -0.92, 31.95], [-5.81, 4.69, 31.58], [-8.21, 4.69, 31.58], [-2.16, 2.82, 31.55], [-0.78, 4.67, 30.52], [-3.53, 4.71, 30.52], [-7.01, 2.82, 30.34], [-2.16, 2.81, 29.25], [-8.37, 0.95, 29.07], [-5.66, 0.95, 29.07], [-7.0, 2.83, 28.01], [-3.37, 0.96, 28.03], [-0.94, 0.95, 28.03], [-4.67, 2.84, 27.67], [-9.34, 2.83, 27.65], [-2.15, 2.87, 26.89], [-7.02, 4.69, 26.52], [-4.44, 4.71, 25.92], [-19.29, 0.98, 25.92], [-5.76, 2.83, 25.67], [-8.19, 2.77, 25.67], [-2.15, 0.96, 25.68], [-0.78, 2.72, 24.56], [-3.53, 2.72, 24.56], [-16.72, 0.95, 36.28], [-11.86, 0.95, 35.14], [-18.15, -0.92, 35.15], [-15.28, -0.92, 35.17], [-16.72, 0.95, 33.98], [-13.05, -0.92, 33.95], [-10.68, -0.92, 33.94], [-14.4, 0.95, 33.66], [-19.04, 0.95, 33.65], [-11.87, 4.69, 32.83], [-16.72, -0.92, 32.71], [-14.19, -0.91, 31.95], [-9.54, -0.92, 31.95], [-15.52, 0.95, 31.58], [-17.92, 0.95, 31.58], [-11.87, -0.92, 31.55], [-10.49, 0.93, 30.52], [-13.24, 0.97, 30.52], [-16.72, -0.92, 30.34], [-11.87, -0.92, 29.21], [-18.07, -2.78, 29.07], [-15.36, 4.69, 29.07], [-16.73, -0.91, 28.01], [-13.05, 4.7, 28.01], [-10.64, 4.68, 27.98], [-14.39, -0.91, 27.65], [-19.06, -0.9, 27.67], [-11.86, -0.92, 26.8], [-16.71, 0.95, 26.52], [-14.19, 0.94, 25.9], [-9.59, 0.95, 26.03], [-15.54, -0.96, 25.67], [-17.97, -0.91, 25.67], [-11.79, 4.68, 25.49], [-10.34, -0.68, 24.32], [-13.4, -1.15, 24.33], [-7.01, 0.95, 36.28], [-2.15, 0.95, 35.14], [-8.44, -0.92, 35.15], [-5.57, 6.56, 35.17], [-7.01, 0.95, 33.98], [-3.34, 6.55, 33.95], [-0.96, 6.56, 33.94], [-4.69, 0.95, 33.66], [-9.33, 0.95, 33.65], [-2.16, 4.69, 32.83], [-7.01, -0.92, 32.71], [-4.48, 6.56, 31.95], [-19.25, 2.81, 31.95], [-5.81, 0.95, 31.58], [-8.21, 0.95, 31.58], [-2.16, 6.56, 31.55], [-0.78, 0.93, 30.52], [-3.53, 0.97, 30.52], [-7.01, -0.92, 30.34], [-2.16, 6.57, 29.27], [-8.37, 4.69, 29.07], [-5.66, 4.69, 29.07], [-7.01, -0.93, 28.02], [-3.36, 4.7, 27.99], [-0.95, 4.7, 27.99], [-4.69, 6.55, 27.67], [-9.36, -0.93, 27.67], [-2.15, 6.55, 26.93], [-6.99, 0.95, 26.59], [-4.46, 0.94, 26.0], [-19.27, -2.8, 26.01], [-5.81, -0.92, 25.66], [-8.22, -0.88, 25.69], [-2.15, 4.78, 25.48], [-0.75, 6.68, 24.48], [-3.56, 6.68, 24.48], [-16.72, -2.79, 36.28], [-11.86, 4.69, 35.14], [-18.15, 2.82, 35.15], [-15.28, 2.82, 35.17], [-16.72, -2.78, 33.98], [-13.05, 2.82, 33.95], [-10.68, 2.82, 33.94], [-14.4, 4.69, 33.66], [-19.04, -2.79, 33.65], [-11.87, 0.95, 32.83], [-16.72, 2.82, 32.71], [-14.19, 2.83, 31.95], [-9.54, 2.81, 31.95], [-15.52, -2.78, 31.58], [-17.92, -2.79, 31.58], [-11.87, 2.82, 31.55], [-10.49, 4.67, 30.52], [-13.24, 4.71, 30.52], [-16.72, 2.82, 30.34], [-11.86, 2.82, 29.21], [-18.07, 0.95, 29.07], [-15.36, 0.95, 29.07], [-16.71, 2.81, 28.02], [-13.09, 0.95, 27.98], [-10.68, 0.95, 28.01], [-14.37, 2.81, 27.67], [-19.04, 2.81, 27.67], [-11.87, 2.81, 26.8], [-16.74, -2.78, 26.59], [-14.14, 4.69, 26.03], [-9.54, 4.68, 25.9], [-15.51, 2.86, 25.69], [-17.92, 2.82, 25.66], [-11.94, 0.94, 25.49], [-10.33, 2.58, 24.33], [-13.39, 3.06, 24.32]], "largest_force_eV_per_A": 0.07}, "notes_on_the_results": {"warnings": ["Sb₂Te has few states at its Fermi level, which its faces, strain or doping can therefore move, and it's calculated without spin–orbit coupling. On this k-mesh its slab shows a gap of 0.15 eV, within which that level is unsure, and the standard errors allow half of it.", "The joined cell has rearranged, moving an atom of Sb in Sb₂Te by 2.1 Å, and another search could end elsewhere."]}, "run_times": ["structure search with the learned potential PET-MAD and D3 (225 atoms): 683 s on 16 vCPUs (AMD EPYC).", "r²SCAN+rVV10 relaxation of a slab in our DFT code, 7 runs (81 to 225 atoms): 80 to 2,685 s each on 16 vCPUs (Intel Xeon).", "r²SCAN+rVV10 single point of a slab in our DFT code, 3 runs (225 atoms): 562 to 858 s each on 60 vCPUs (AMD EPYC, Intel Xeon).", "r²SCAN+rVV10 single point of a slab in our DFT code, 4 runs (81 to 144 atoms): 304 to 653 s each on 16 vCPUs (Intel Xeon)."]}